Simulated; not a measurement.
{"material": "VRh on diamond(001)", "family": "contacts to diamond", "design": {"semiconductor": "diamond", "face": "(001)", "contact": "VRh", "termination": null}, "name": "VRh on diamond(001)", "semiconductor": "diamond", "semiconductor_face": "(001)", "contact": "VRh", "contact_structure": "relaxed from COD 1523175", "contact_space_group": "P4/mmm", "spin": "none, so any magnetic order is left out", "terminating_element": null, "segregated_element": null, "method": "Periodic cells of alternating semiconductor and contact, each with two interfaces and its own orientation of the contact, which takes the strain. The learned potential PET-MAD chose each cell's endings and arrangement. Our DFT code then relaxed all but the semiconductor's middle in r²SCAN (PAW, 480 eV). A barrier joins r²SCAN's Fermi level to the bulk's HSE06 band edges through the electrostatic potential in that middle, with spin–orbit coupling in the valence edge. It and the interface energy are means of the cell's two interfaces. The interface energy is against the bulk semiconductor and the strained contact, whose strain energy is the learned potential's, at the chemical potentials given, which are in the middle of any range that is left free, and against the pure element for any added atoms. That with no reservoir has each cell at the potentials that favour it least, of those that the two crystals allow. A relaxation has settled once its forces are under 0.12 eV/Å and the next step promises under 0.03 eV, or once they are under 0.35 eV/Å and two steps have gained under 0.03 eV.", "check_against_measurements": {"summary": "This method failed its comparison with measurements on such contacts. Against published hole barriers of 38 contacts on bare or terminated diamond, it was 0.62 eV off (root mean square), and 0.31 eV too high on average. The difference between two contacts or terminations was 0.66 eV off, which ties with the 0.67 eV of predicting none. Compounds and interface energies are unchecked. That comparison came before terminated faces were made to keep their order, and a rerun of most of those cases was no better. The calculated gap is 5.30 eV, against a measured 5.47 (as quoted by Baumann and Nemanich, Journal of Applied Physics 83, 2072, 1998). So these values are this method's, and aren't known to be a real contact's.", "properties": {}}, "notes": ["every interface is clean and at 0 K; the search lets the outer 3 to 4 Å of each crystal mix, which for a reactive metal can take up most or all of the contact, as that may be only 11 Å thick", "the search is short and can miss the lowest arrangement, and the barriers have no image lowering or band bending", "the k-mesh is shifted to leave out the zone's centre, so states at a band's very edge aren't sampled; a negative barrier means that the Fermi level lies in the band, and its size is rough", "VASP supplied the band edges' small steps from the k-mesh to the true extrema, and the spin–orbit shift"], "electron_barrier_eV": 3.94, "hole_barrier_eV": 1.35, "hse06_band_gap_eV": 5.3, "interface_energy_J_per_m2": 3.46, "interface_energy_with_no_reservoir_J_per_m2": 3.88, "values_are": "means over the cells", "cells_without_a_result": 0, "barrier_standard_error_eV": 0.1, "barrier_standard_error_is": "from the 0.14 eV by which such a contact's cells usually scatter", "chemical_potentials_against_the_elements_eV": {"C": 0.0, "V": -0.4, "Rh": -0.4}, "cells": [{"contact_face": "(001)", "contact_strains_percent": [3.6, 3.6], "area_angstrom2": 31.7, "formula": "C86Rh16V20", "electron_barrier_eV": 3.97, "hole_barrier_eV": 1.33, "interface_energy_J_per_m2": 3.4, "k_mesh": [6, 6, 1], "largest_force_eV_per_angstrom": 0.303, "relaxation_settled": true, "thickest_mixed_layer_angstrom": 0.0, "contact_atoms": 36, "contact_atoms_over_3.6_angstrom_from_the_semiconductors": 20, "structure_from_the_learned_potential": {"lattice_angstrom": [[2.518, 5.035, 0.0], [-5.035, 2.518, 0.0], [-0.004, -2.506, 31.085]], "species": ["Rh", "Rh", "Rh", "Rh", "V", "V", "V", "V", "C", "C", "C", "C", "C", "C", "C", "C", "C", "C", "C", "C", "C", "C", "C", "C", "C", "C", "C", "C", "C", "C", "C", "C", "C", "C", "C", "C", "C", "C", "C", "C", "C", "C", "C", "C", "C", "C", "C", "C", "C", "C", "C", "C", "C", "C", "C", "C", "C", "C", "C", "C", "C", "C", "C", "C", "C", "C", "C", "C", "C", "C", "C", "C", "C", "C", "C", "C", "C", "C", "C", "C", "C", "C", "C", "C", "C", "C", "C", "C", "C", "C", "C", "C", "C", "C", "V", "V", "V", "V", "Rh", "Rh", "Rh", "Rh", "V", "V", "V", "V", "Rh", "Rh", "Rh", "Rh", "V", "V", "V", "V", "Rh", "Rh", "Rh", "Rh", "V", "V", "V", "V"], "cartesian_positions_angstrom": [[-0.856, 2.503, -11.154], [0.349, 4.999, -11.146], [-3.406, 3.808, -10.794], [-2.209, 6.25, -10.774], [-2.565, 1.902, -9.332], [-0.326, 0.434, -9.06], [0.681, 3.038, -9.074], [-1.553, 4.638, -8.906], [0.32, 5.008, -8.447], [-1.204, 2.574, -8.007], [-3.77, 2.483, -7.926], [-2.413, 5.02, -7.126], [-2.494, 2.5, -7.136], [-0.03, 2.542, -7.128], [-0.142, 5.019, -7.084], [-4.931, 2.526, -7.097], [-2.521, 6.277, -6.266], [0.023, 1.274, -6.246], [-2.513, 3.794, -6.243], [-0.015, 6.277, -6.237], [-0.018, 3.774, -6.233], [1.255, 3.775, -5.354], [-1.254, 1.249, -5.351], [-3.77, 3.791, -5.339], [-1.261, 6.301, -5.328], [-1.259, 3.767, -5.322], [-3.775, 5.038, -4.452], [1.266, 5.033, -4.459], [-3.777, 2.522, -4.452], [-1.265, 2.512, -4.449], [-1.261, 5.037, -4.443], [0.0, 5.036, -3.561], [-2.518, 2.518, -3.561], [-2.518, 5.036, -3.561], [0.0, 0.0, -3.561], [0.0, 2.518, -3.561], [0.0, 6.294, -2.67], [-2.518, 3.777, -2.67], [-2.518, 6.294, -2.67], [0.0, 1.259, -2.67], [0.0, 3.777, -2.67], [1.259, 3.777, -1.78], [-1.259, 1.259, -1.78], [-1.259, 3.777, -1.78], [-1.259, 6.294, -1.78], [-3.777, 3.777, -1.78], [1.259, 5.036, -0.89], [-1.259, 2.518, -0.89], [-1.259, 5.036, -0.89], [-3.777, 2.518, -0.89], [1.259, 2.518, -0.89], [-2.518, 5.036, 0.0], [0.0, 0.0, 0.0], [0.0, 2.518, 0.0], [0.0, 5.036, 0.0], [-2.518, 2.518, 0.0], [-2.518, 6.294, 0.89], [0.0, 1.259, 0.89], [0.0, 3.777, 0.89], [-2.518, 1.259, 0.89], [-2.518, 3.777, 0.89], [-1.259, 3.777, 1.78], [-1.259, 6.294, 1.78], [-3.777, 3.777, 1.78], [1.259, 3.777, 1.78], [-1.259, 1.259, 1.78], [-1.259, 5.036, 2.67], [-3.777, 2.518, 2.67], [1.259, 2.518, 2.67], [1.259, 5.036, 2.67], [-1.259, 2.518, 2.67], [0.0, 2.518, 3.561], [0.0, 5.036, 3.561], [-2.518, 2.518, 3.561], [-2.518, 5.036, 3.561], [0.0, 0.0, 3.561], [0.001, 3.772, 4.432], [-2.52, 1.261, 4.441], [-2.513, 3.784, 4.454], [0.003, 1.252, 4.465], [-2.518, 6.295, 4.46], [-1.276, 1.245, 5.347], [1.245, 3.775, 5.343], [-1.257, 3.792, 5.353], [-3.753, 3.79, 5.362], [-1.263, 6.285, 5.375], [1.116, 5.024, 6.194], [-3.673, 2.527, 6.209], [1.23, 2.541, 6.239], [-1.243, 2.502, 6.245], [-1.154, 5.023, 6.228], [-2.516, 2.491, 7.036], [0.051, 2.569, 7.114], [1.578, 5.01, 7.556], [-0.296, 4.632, 8.017], [-3.095, 5.562, 8.179], [-4.106, 2.964, 8.169], [-1.317, 1.905, 8.438], [-0.957, 6.255, 9.881], [-2.153, 3.813, 9.903], [1.601, 5.009, 10.256], [0.397, 2.511, 10.264], [-3.877, 3.044, 11.701], [-1.735, 1.955, 11.695], [-2.592, 5.557, 11.753], [-0.464, 4.47, 11.737], [0.347, 2.494, 13.208], [-2.167, 3.753, 13.629], [1.614, 5.024, 13.209], [-0.901, 6.283, 13.628], [-4.262, 3.231, 15.103], [-1.328, 1.769, 15.103], [-3.003, 5.749, 15.088], [-0.069, 4.287, 15.092], [0.357, 2.508, 16.987], [-2.159, 3.767, 16.566], [1.608, 5.014, 16.987], [-0.908, 6.272, 16.566], [-3.848, 3.042, 18.442], [-1.721, 1.955, 18.454], [-2.616, 5.566, 18.493], [-0.475, 4.476, 18.496]]}, "structure_relaxed_in_r2scan": {"lattice_angstrom": [[2.518, 5.035, 0.0], [-5.035, 2.518, 0.0], [-0.01, -2.497, 31.039]], "species": ["Rh", "Rh", "Rh", "Rh", "V", "V", "V", "V", "C", "C", "C", "C", "C", "C", "C", "C", "C", "C", "C", "C", "C", "C", "C", "C", "C", "C", "C", "C", "C", "C", "C", "C", "C", "C", "C", "C", "C", "C", "C", "C", "C", "C", "C", "C", "C", "C", "C", "C", "C", "C", "C", "C", "C", "C", "C", "C", "C", "C", "C", "C", "C", "C", "C", "C", "C", "C", "C", "C", "C", "C", "C", "C", "C", "C", "C", "C", "C", "C", "C", "C", "C", "C", "C", "C", "C", "C", "C", "C", "C", "C", "C", "C", "C", "C", "V", "V", "V", "V", "Rh", "Rh", "Rh", "Rh", "V", "V", "V", "V", "Rh", "Rh", "Rh", "Rh", "V", "V", "V", "V", "Rh", "Rh", "Rh", "Rh", "V", "V", "V", "V"], "cartesian_positions_angstrom": [[-0.818, 2.432, -11.141], [0.357, 4.924, -11.137], [-3.362, 3.767, -10.752], [-2.197, 6.183, -10.761], [-2.532, 1.893, -9.325], [-0.34, 0.361, -9.118], [0.714, 2.912, -9.002], [-1.517, 4.649, -8.885], [0.355, 4.952, -8.401], [-1.18, 2.55, -8.008], [-3.769, 2.519, -7.948], [-2.399, 5.042, -7.121], [-2.492, 2.503, -7.139], [-0.024, 2.55, -7.084], [-0.12, 5.022, -7.059], [-4.941, 2.551, -7.114], [-2.519, 6.304, -6.274], [0.018, 1.278, -6.24], [-2.51, 3.796, -6.251], [-0.026, 6.286, -6.234], [-0.024, 3.783, -6.216], [1.258, 3.786, -5.355], [-1.258, 1.254, -5.354], [-3.771, 3.791, -5.341], [-1.267, 6.302, -5.326], [-1.265, 3.768, -5.32], [-3.77, 5.048, -4.457], [1.263, 5.041, -4.461], [-3.777, 2.525, -4.452], [-1.264, 2.513, -4.448], [-1.264, 5.034, -4.444], [0.0, 5.036, -3.561], [-2.518, 2.518, -3.561], [-2.518, 5.036, -3.561], [0.0, 0.0, -3.561], [0.0, 2.518, -3.561], [0.0, 6.294, -2.67], [-2.518, 3.777, -2.67], [-2.518, 6.294, -2.67], [0.0, 1.259, -2.67], [0.0, 3.777, -2.67], [1.259, 3.777, -1.78], [-1.259, 1.259, -1.78], [-1.259, 3.777, -1.78], [-1.259, 6.294, -1.78], [-3.777, 3.777, -1.78], [1.259, 5.036, -0.89], [-1.259, 2.518, -0.89], [-1.259, 5.036, -0.89], [-3.777, 2.518, -0.89], [1.259, 2.518, -0.89], [-2.518, 5.036, 0.0], [0.0, 0.0, 0.0], [0.0, 2.518, 0.0], [0.0, 5.036, 0.0], [-2.518, 2.518, 0.0], [-2.518, 6.294, 0.89], [0.0, 1.259, 0.89], [0.0, 3.777, 0.89], [-2.518, 1.259, 0.89], [-2.518, 3.777, 0.89], [-1.259, 3.777, 1.78], [-1.259, 6.294, 1.78], [-3.777, 3.777, 1.78], [1.259, 3.777, 1.78], [-1.259, 1.259, 1.78], [-1.259, 5.036, 2.67], [-3.777, 2.518, 2.67], [1.259, 2.518, 2.67], [1.259, 5.036, 2.67], [-1.259, 2.518, 2.67], [0.0, 2.518, 3.561], [0.0, 5.036, 3.561], [-2.518, 2.518, 3.561], [-2.518, 5.036, 3.561], [0.0, 0.0, 3.561], [-0.001, 3.769, 4.433], [-2.52, 1.268, 4.443], [-2.519, 3.784, 4.457], [-0.001, 1.248, 4.454], [-2.513, 6.297, 4.461], [-1.277, 1.242, 5.351], [1.243, 3.776, 5.326], [-1.251, 3.792, 5.361], [-3.769, 3.793, 5.355], [-1.258, 6.296, 5.389], [1.148, 5.012, 6.175], [-3.678, 2.545, 6.225], [1.241, 2.547, 6.201], [-1.23, 2.499, 6.252], [-1.142, 5.034, 6.236], [-2.507, 2.508, 7.06], [0.082, 2.545, 7.121], [1.616, 4.95, 7.52], [-0.256, 4.652, 7.999], [-3.063, 5.43, 8.119], [-4.112, 2.882, 8.231], [-1.272, 1.899, 8.439], [-0.938, 6.193, 9.876], [-2.104, 3.777, 9.868], [1.614, 4.939, 10.255], [0.438, 2.448, 10.257], [-3.838, 2.976, 11.679], [-1.719, 1.89, 11.698], [-2.542, 5.486, 11.774], [-0.444, 4.404, 11.733], [0.38, 2.434, 13.196], [-2.138, 3.689, 13.606], [1.646, 4.962, 13.184], [-0.866, 6.226, 13.617], [-4.237, 3.173, 15.086], [-1.284, 1.714, 15.085], [-2.978, 5.691, 15.07], [-0.025, 4.232, 15.068], [0.383, 2.448, 16.971], [-2.126, 3.71, 16.538], [1.634, 4.955, 16.959], [-0.881, 6.209, 16.55], [-3.806, 2.974, 18.378], [-1.708, 1.892, 18.424], [-2.586, 5.5, 18.474], [-0.466, 4.414, 18.458]]}}, {"contact_face": "(001)", "contact_strains_percent": [-1.7, -1.7], "area_angstrom2": 57.1, "formula": "C179Rh24V32", "electron_barrier_eV": 3.92, "hole_barrier_eV": 1.38, "interface_energy_J_per_m2": 3.52, "k_mesh": [4, 4, 1], "largest_force_eV_per_angstrom": 0.215, "relaxation_settled": true, "thickest_mixed_layer_angstrom": 0.0, "contact_atoms": 56, "contact_atoms_over_3.6_angstrom_from_the_semiconductors": 29, "structure_from_the_learned_potential": {"lattice_angstrom": [[7.553, 0.0, 0.0], [0.0, 7.553, 0.0], [2.771, -1.262, 30.916]], "species": ["Rh", "Rh", "Rh", "Rh", "Rh", "Rh", "Rh", "Rh", "V", "V", "V", "V", "V", "V", "V", "V", "C", "C", "C", "C", "C", "C", "C", "C", "C", "C", "C", "C", "C", "C", "C", "C", "C", "C", "C", "C", "C", "C", "C", "C", "C", "C", "C", "C", "C", "C", "C", "C", "C", "C", "C", "C", "C", "C", "C", "C", "C", "C", "C", "C", "C", "C", "C", "C", "C", "C", "C", "C", "C", "C", "C", "C", "C", "C", "C", "C", "C", "C", "C", "C", "C", "C", "C", "C", "C", "C", "C", "C", "C", "C", "C", "C", "C", "C", "C", "C", "C", "C", "C", "C", "C", "C", "C", "C", "C", "C", "C", "C", "C", "C", "C", "C", "C", "C", "C", "C", "C", "C", "C", "C", "C", "C", "C", "C", "C", "C", "C", "C", "C", "C", "C", "C", "C", "C", "C", "C", "C", "C", "C", "C", "C", "C", "C", "C", "C", "C", "C", "C", "C", "C", "C", "C", "C", "C", "C", "C", "C", "C", "C", "C", "C", "C", "C", "C", "C", "C", "C", "C", "C", "C", "C", "C", "C", "C", "C", "C", "C", "C", "C", "C", "C", "C", "C", "C", "C", "C", "C", "C", "C", "C", "C", "C", "C", "C", "C", "V", "V", "V", "V", "V", "V", "V", "V", "Rh", "Rh", "Rh", "Rh", "Rh", "Rh", "Rh", "Rh", "V", "V", "V", "V", "V", "V", "V", "V", "Rh", "Rh", "Rh", "Rh", "Rh", "Rh", "Rh", "Rh", "V", "V", "V", "V", "V", "V", "V", "V"], "cartesian_positions_angstrom": [[3.929, 4.363, -11.445], [5.785, 2.518, -11.234], [3.927, 0.676, -11.442], [5.831, 6.296, -11.286], [2.002, 6.295, -11.288], [2.071, 2.52, -11.196], [0.143, 0.671, -11.032], [0.142, 4.367, -11.03], [3.919, 6.29, -9.719], [0.071, 6.299, -9.496], [5.583, 0.679, -9.431], [5.592, 4.356, -9.431], [2.257, 4.422, -9.416], [2.258, 0.62, -9.42], [0.178, 2.519, -9.237], [4.016, 2.519, -8.932], [2.038, 2.517, -8.453], [6.102, 2.517, -8.092], [3.826, 5.042, -8.058], [3.825, 7.551, -8.062], [6.366, 7.092, -7.884], [1.246, 5.484, -7.89], [1.241, 7.112, -7.897], [6.368, 5.503, -7.88], [7.378, 2.519, -7.192], [2.558, 5.058, -7.151], [2.553, 7.532, -7.165], [5.039, 7.518, -7.14], [5.044, 5.065, -7.136], [2.553, 2.518, -7.12], [5.01, 2.516, -7.078], [0.021, 5.126, -7.054], [0.018, 7.468, -7.06], [7.533, 1.254, -6.29], [7.538, 3.781, -6.287], [2.525, 3.775, -6.268], [2.519, 1.254, -6.274], [5.04, 3.782, -6.24], [5.034, 1.246, -6.24], [5.004, 6.293, -6.189], [2.583, 6.303, -6.198], [0.017, 6.3, -6.093], [1.256, 1.266, -5.373], [1.262, 3.78, -5.374], [3.777, 3.788, -5.348], [6.289, 1.241, -5.34], [3.766, 1.246, -5.345], [6.294, 3.791, -5.336], [3.793, 6.301, -5.306], [6.286, 6.306, -5.297], [1.284, 6.29, -5.302], [1.255, 2.524, -4.48], [3.773, 2.519, -4.462], [6.305, 2.514, -4.455], [1.27, 5.032, -4.447], [3.776, 5.033, -4.445], [3.78, 0.006, -4.436], [1.265, 0.003, -4.452], [6.284, 5.044, -4.44], [6.285, 7.556, -4.426], [0.0, 0.0, -3.561], [0.0, 2.518, -3.561], [0.0, 5.036, -3.561], [2.518, 0.0, -3.561], [2.518, 2.518, -3.561], [2.518, 5.036, -3.561], [5.036, 0.0, -3.561], [5.036, 2.518, -3.561], [5.036, 5.036, -3.561], [0.0, 1.259, -2.67], [0.0, 3.777, -2.67], [0.0, 6.294, -2.67], [2.518, 1.259, -2.67], [2.518, 3.777, -2.67], [2.518, 6.294, -2.67], [5.036, 1.259, -2.67], [5.036, 3.777, -2.67], [5.036, 6.294, -2.67], [1.259, 6.294, -1.78], [1.259, 1.259, -1.78], [1.259, 3.777, -1.78], [3.777, 6.294, -1.78], [3.777, 1.259, -1.78], [3.777, 3.777, -1.78], [6.294, 6.294, -1.78], [6.294, 1.259, -1.78], [6.294, 3.777, -1.78], [1.259, 7.553, -0.89], [1.259, 2.518, -0.89], [1.259, 5.036, -0.89], [3.777, 7.553, -0.89], [3.777, 2.518, -0.89], [3.777, 5.036, -0.89], [6.294, 7.553, -0.89], [6.294, 2.518, -0.89], [6.294, 5.036, -0.89], [2.518, 5.036, 0.0], [2.518, 0.0, 0.0], [2.518, 2.518, 0.0], [5.036, 5.036, 0.0], [5.036, 0.0, 0.0], [5.036, 2.518, 0.0], [7.553, 5.036, 0.0], [7.553, 0.0, 0.0], [7.553, 2.518, 0.0], [2.518, 6.294, 0.89], [2.518, 1.259, 0.89], [2.518, 3.777, 0.89], [5.036, 6.294, 0.89], [5.036, 1.259, 0.89], [5.036, 3.777, 0.89], [7.553, 6.294, 0.89], [7.553, 1.259, 0.89], [7.553, 3.777, 0.89], [3.777, 3.777, 1.78], [3.777, 6.294, 1.78], [3.777, 1.259, 1.78], [6.294, 3.777, 1.78], [6.294, 6.294, 1.78], [6.294, 1.259, 1.78], [1.259, 3.777, 1.78], [1.259, 6.294, 1.78], [1.259, 1.259, 1.78], [3.777, 5.036, 2.67], [3.777, 7.553, 2.67], [3.777, 2.518, 2.67], [6.294, 5.036, 2.67], [6.294, 7.553, 2.67], [6.294, 2.518, 2.67], [1.259, 5.036, 2.67], [1.259, 7.553, 2.67], [1.259, 2.518, 2.67], [5.036, 2.518, 3.561], [5.036, 5.036, 3.561], [5.036, 0.0, 3.561], [7.553, 2.518, 3.561], [7.553, 5.036, 3.561], [7.553, 0.0, 3.561], [2.518, 2.518, 3.561], [2.518, 5.036, 3.561], [2.518, 0.0, 3.561], [7.552, 3.767, 4.437], [5.03, 6.311, 4.435], [5.037, 3.762, 4.436], [7.557, 6.308, 4.44], [2.518, 6.306, 4.434], [2.511, 3.762, 4.434], [5.04, 1.259, 4.461], [2.515, 1.255, 4.474], [7.546, 1.26, 4.468], [3.769, 6.302, 5.313], [3.773, 3.769, 5.311], [1.252, 3.764, 5.322], [6.298, 3.771, 5.316], [6.298, 6.304, 5.318], [1.262, 6.311, 5.325], [3.777, 1.256, 5.364], [1.252, 1.252, 5.374], [6.293, 1.252, 5.375], [3.768, 5.034, 6.148], [1.259, 5.035, 6.159], [6.302, 5.034, 6.158], [3.772, 7.543, 6.26], [3.774, 2.526, 6.254], [6.295, 7.536, 6.269], [6.3, 2.535, 6.254], [1.256, 7.553, 6.279], [1.252, 2.516, 6.274], [2.519, 5.038, 6.983], [5.037, 5.035, 6.99], [0.005, 5.042, 7.008], [5.028, 7.528, 7.143], [5.034, 2.548, 7.134], [-0.008, 7.526, 7.196], [2.516, 2.539, 7.182], [7.549, 2.538, 7.189], [2.514, 7.522, 7.184], [2.525, 3.876, 7.957], [2.532, 6.196, 7.962], [5.036, 6.215, 7.99], [5.039, 3.855, 7.986], [0.006, 6.199, 8.006], [0.006, 3.868, 7.994], [5.012, 1.262, 8.044], [7.527, 1.261, 8.129], [2.511, 1.253, 8.132], [3.775, 5.845, 8.772], [3.775, 4.22, 8.768], [6.291, 4.215, 8.793], [6.293, 5.875, 8.804], [1.306, 5.845, 8.814], [1.301, 4.219, 8.818], [6.188, 1.252, 8.92], [3.834, 1.255, 8.937], [1.2, 1.261, 9.074], [4.943, 3.015, 10.178], [4.941, 7.058, 10.181], [2.751, 5.036, 10.448], [2.734, 1.257, 10.509], [1.039, 7.01, 10.554], [1.044, 3.052, 10.554], [6.99, 1.254, 10.647], [6.726, 5.03, 10.652], [4.805, 5.032, 12.047], [2.976, 6.909, 12.152], [2.976, 3.156, 12.154], [4.832, 1.256, 12.172], [6.693, 6.93, 12.301], [6.694, 3.133, 12.303], [1.049, 5.033, 12.352], [1.084, 1.255, 12.697], [3.141, 1.256, 14.113], [1.054, 6.785, 14.165], [3.057, 5.034, 14.115], [1.055, 3.283, 14.164], [6.53, 1.258, 14.175], [4.816, 6.842, 14.129], [6.567, 5.033, 14.151], [4.816, 3.224, 14.13], [4.815, 1.257, 16.03], [2.941, 6.923, 15.928], [4.817, 5.034, 16.118], [2.942, 3.143, 15.928], [1.056, 1.257, 15.795], [6.704, 6.916, 16.011], [1.042, 5.033, 16.016], [6.704, 3.152, 16.015], [2.897, 1.257, 17.86], [1.172, 6.985, 17.796], [2.877, 5.035, 17.845], [1.174, 3.082, 17.797], [6.777, 1.256, 17.745], [4.666, 6.979, 17.854], [6.729, 5.036, 17.822], [4.665, 3.09, 17.854]]}, "structure_relaxed_in_r2scan": {"lattice_angstrom": [[7.553, 0.0, 0.0], [0.0, 7.553, 0.0], [2.936, -1.26, 30.934]], "species": ["Rh", "Rh", "Rh", "Rh", "Rh", "Rh", "Rh", "Rh", "V", "V", "V", "V", "V", "V", "V", "V", "C", "C", "C", "C", "C", "C", "C", "C", "C", "C", "C", "C", "C", "C", "C", "C", "C", "C", "C", "C", "C", "C", "C", "C", "C", "C", "C", "C", "C", "C", "C", "C", "C", "C", "C", "C", "C", "C", "C", "C", "C", "C", "C", "C", "C", "C", "C", "C", "C", "C", "C", "C", "C", "C", "C", "C", "C", "C", "C", "C", "C", "C", "C", "C", "C", "C", "C", "C", "C", "C", "C", "C", "C", "C", "C", "C", "C", "C", "C", "C", "C", "C", "C", "C", "C", "C", "C", "C", "C", "C", "C", "C", "C", "C", "C", "C", "C", "C", "C", "C", "C", "C", "C", "C", "C", "C", "C", "C", "C", "C", "C", "C", "C", "C", "C", "C", "C", "C", "C", "C", "C", "C", "C", "C", "C", "C", "C", "C", "C", "C", "C", "C", "C", "C", "C", "C", "C", "C", "C", "C", "C", "C", "C", "C", "C", "C", "C", "C", "C", "C", "C", "C", "C", "C", "C", "C", "C", "C", "C", "C", "C", "C", "C", "C", "C", "C", "C", "C", "C", "C", "C", "C", "C", "C", "C", "C", "C", "C", "C", "V", "V", "V", "V", "V", "V", "V", "V", "Rh", "Rh", "Rh", "Rh", "Rh", "Rh", "Rh", "Rh", "V", "V", "V", "V", "V", "V", "V", "V", "Rh", "Rh", "Rh", "Rh", "Rh", "Rh", "Rh", "Rh", "V", "V", "V", "V", "V", "V", "V", "V"], "cartesian_positions_angstrom": [[3.892, 4.383, -11.471], [5.729, 2.518, -11.248], [3.891, 0.654, -11.469], [5.79, 6.295, -11.258], [1.98, 6.295, -11.284], [2.049, 2.518, -11.297], [0.115, 0.661, -11.044], [0.115, 4.376, -11.044], [3.888, 6.295, -9.662], [0.074, 6.294, -9.48], [5.576, 0.693, -9.517], [5.574, 4.343, -9.517], [2.201, 4.356, -9.505], [2.2, 0.68, -9.505], [0.15, 2.518, -9.279], [3.978, 2.517, -8.876], [1.984, 2.518, -8.424], [6.05, 2.518, -8.164], [3.811, 4.978, -8.066], [3.811, 7.611, -8.068], [6.334, 7.112, -7.908], [1.252, 5.461, -7.91], [1.254, 7.126, -7.908], [6.335, 5.477, -7.91], [7.359, 2.517, -7.218], [2.548, 5.06, -7.15], [2.552, 7.53, -7.149], [5.03, 7.521, -7.134], [5.034, 5.065, -7.134], [2.544, 2.516, -7.12], [5.043, 2.521, -7.062], [0.006, 5.12, -7.081], [0.006, 7.468, -7.08], [7.526, 1.256, -6.311], [7.526, 3.78, -6.312], [2.516, 3.778, -6.272], [2.515, 1.256, -6.268], [5.044, 3.79, -6.232], [5.048, 1.248, -6.239], [4.993, 6.293, -6.19], [2.584, 6.296, -6.2], [0.01, 6.293, -6.115], [1.247, 1.269, -5.379], [1.249, 3.767, -5.381], [3.77, 3.79, -5.346], [6.293, 1.243, -5.343], [3.776, 1.245, -5.349], [6.295, 3.789, -5.343], [3.783, 6.294, -5.298], [6.284, 6.294, -5.303], [1.283, 6.295, -5.307], [1.252, 2.519, -4.476], [3.775, 2.517, -4.462], [6.302, 2.515, -4.459], [1.264, 5.027, -4.453], [3.777, 5.03, -4.436], [3.777, 0.006, -4.438], [1.264, 0.009, -4.452], [6.29, 5.034, -4.439], [6.29, 7.553, -4.437], [0.0, 0.0, -3.561], [0.0, 2.518, -3.561], [0.0, 5.036, -3.561], [2.518, 0.0, -3.561], [2.518, 2.518, -3.561], [2.518, 5.036, -3.561], [5.036, 0.0, -3.561], [5.036, 2.518, -3.561], [5.036, 5.036, -3.561], [0.0, 1.259, -2.67], [0.0, 3.777, -2.67], [0.0, 6.294, -2.67], [2.518, 1.259, -2.67], [2.518, 3.777, -2.67], [2.518, 6.294, -2.67], [5.036, 1.259, -2.67], [5.036, 3.777, -2.67], [5.036, 6.294, -2.67], [1.259, 6.294, -1.78], [1.259, 1.259, -1.78], [1.259, 3.777, -1.78], [3.777, 6.294, -1.78], [3.777, 1.259, -1.78], [3.777, 3.777, -1.78], [6.294, 6.294, -1.78], [6.294, 1.259, -1.78], [6.294, 3.777, -1.78], [1.259, 7.553, -0.89], [1.259, 2.518, -0.89], [1.259, 5.036, -0.89], [3.777, 7.553, -0.89], [3.777, 2.518, -0.89], [3.777, 5.036, -0.89], [6.294, 7.553, -0.89], [6.294, 2.518, -0.89], [6.294, 5.036, -0.89], [2.518, 5.036, 0.0], [2.518, 0.0, 0.0], [2.518, 2.518, 0.0], [5.036, 5.036, 0.0], [5.036, 0.0, 0.0], [5.036, 2.518, 0.0], [7.553, 5.036, 0.0], [7.553, 0.0, 0.0], [7.553, 2.518, 0.0], [2.518, 6.294, 0.89], [2.518, 1.259, 0.89], [2.518, 3.777, 0.89], [5.036, 6.294, 0.89], [5.036, 1.259, 0.89], [5.036, 3.777, 0.89], [7.553, 6.294, 0.89], [7.553, 1.259, 0.89], [7.553, 3.777, 0.89], [3.777, 3.777, 1.78], [3.777, 6.294, 1.78], [3.777, 1.259, 1.78], [6.294, 3.777, 1.78], [6.294, 6.294, 1.78], [6.294, 1.259, 1.78], [1.259, 3.777, 1.78], [1.259, 6.294, 1.78], [1.259, 1.259, 1.78], [3.777, 5.036, 2.67], [3.777, 7.553, 2.67], [3.777, 2.518, 2.67], [6.294, 5.036, 2.67], [6.294, 7.553, 2.67], [6.294, 2.518, 2.67], [1.259, 5.036, 2.67], [1.259, 7.553, 2.67], [1.259, 2.518, 2.67], [5.036, 2.518, 3.561], [5.036, 5.036, 3.561], [5.036, 0.0, 3.561], [7.553, 2.518, 3.561], [7.553, 5.036, 3.561], [7.553, 0.0, 3.561], [2.518, 2.518, 3.561], [2.518, 5.036, 3.561], [2.518, 0.0, 3.561], [7.555, 3.764, 4.442], [5.035, 6.31, 4.44], [5.037, 3.762, 4.442], [7.554, 6.308, 4.442], [2.516, 6.308, 4.442], [2.515, 3.763, 4.442], [5.035, 1.258, 4.471], [2.514, 1.258, 4.474], [7.557, 1.258, 4.474], [3.772, 6.308, 5.319], [3.773, 3.76, 5.319], [1.258, 3.763, 5.333], [6.301, 3.763, 5.322], [6.298, 6.311, 5.32], [1.258, 6.308, 5.33], [3.772, 1.262, 5.376], [1.259, 1.257, 5.388], [6.299, 1.256, 5.375], [3.773, 5.034, 6.147], [1.26, 5.037, 6.163], [6.301, 5.038, 6.15], [3.77, 7.547, 6.263], [3.774, 2.525, 6.269], [6.299, 7.545, 6.27], [6.301, 2.524, 6.265], [1.258, 7.55, 6.287], [1.256, 2.518, 6.286], [2.521, 5.033, 7.001], [5.036, 5.034, 6.979], [0.001, 5.035, 7.01], [5.033, 7.527, 7.143], [5.038, 2.542, 7.145], [0.002, 7.534, 7.202], [2.515, 2.536, 7.197], [7.553, 2.542, 7.201], [2.517, 7.532, 7.199], [2.524, 3.867, 7.981], [2.521, 6.199, 7.981], [5.035, 6.199, 7.969], [5.034, 3.871, 7.97], [-0.004, 6.202, 7.993], [-0.002, 3.871, 7.996], [5.032, 1.258, 8.052], [7.54, 1.262, 8.147], [2.523, 1.259, 8.15], [3.78, 5.873, 8.789], [3.78, 4.198, 8.79], [6.284, 4.206, 8.797], [6.284, 5.864, 8.797], [1.27, 5.872, 8.827], [1.273, 4.196, 8.827], [6.214, 1.258, 8.952], [3.85, 1.258, 8.958], [1.247, 1.258, 9.086], [4.995, 2.974, 10.226], [4.995, 7.096, 10.225], [2.974, 5.034, 10.538], [2.808, 1.258, 10.58], [1.198, 6.969, 10.568], [1.197, 3.101, 10.568], [7.145, 1.258, 10.626], [6.957, 5.035, 10.6], [4.967, 5.035, 11.969], [3.12, 6.913, 12.233], [3.12, 3.156, 12.233], [4.973, 1.258, 12.115], [6.834, 6.923, 12.237], [6.834, 3.146, 12.237], [1.202, 5.035, 12.374], [1.204, 1.258, 12.663], [3.3, 1.259, 14.124], [1.078, 6.821, 14.181], [3.284, 5.034, 14.094], [1.077, 3.249, 14.181], [6.604, 1.258, 14.167], [5.04, 6.871, 14.112], [6.68, 5.034, 14.132], [5.04, 3.198, 14.113], [4.958, 1.258, 16.092], [3.067, 6.922, 15.863], [4.946, 5.035, 16.121], [3.067, 3.148, 15.864], [1.187, 1.258, 15.781], [6.838, 6.917, 16.08], [1.182, 5.035, 15.936], [6.838, 3.153, 16.082], [2.978, 1.258, 17.843], [1.373, 6.943, 17.799], [2.964, 5.035, 17.834], [1.374, 3.126, 17.8], [6.961, 1.258, 17.736], [4.72, 6.931, 17.845], [6.93, 5.035, 17.813], [4.72, 3.139, 17.844]]}}], "notes_on_the_results": {"notes": ["the search could add or remove atoms at the chemical potentials given, as if from a reservoir, and the interface energy includes what that gained; had the two crystals been their only source, with pure elements left over, the same cells would give 3.88 J/m², or less if those elements reacted in turn"]}, "run_times": ["structure search with the learned potential PET-MAD, 2 runs (122 to 235 atoms): 1,238 to 1,940 s each on 16 vCPUs (AMD EPYC).", "r²SCAN relaxation in our DFT code, 2 runs (122 to 235 atoms): 190 to 690 s each on 16 vCPUs (AMD EPYC).", "r²SCAN single point in our DFT code (122 atoms): 574 s on 16 vCPUs (Intel Xeon).", "r²SCAN single point in our DFT code (235 atoms): 201 s on 16 vCPUs (AMD EPYC)."]}